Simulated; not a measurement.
{"formula": "Ba3Zn11", "space_group": "Immm", "property": "orbital make-up of the electronic states", "method": {"name": "r²SCAN, with Löwdin's projections of the states", "program": "our DFT code", "known_error": "In our tests on 61 crystals, our DFT code and VASP agreed within 0.05 eV on a centre and 1 point on a share nine times in ten, but another choice of orbitals often changes a share by 10 to 60% of itself, and typically moves a centre by 0.1 eV, or by 0.3 for an early metal's d and 0.7 for a metal's p."}, "notes": ["Our DFT code projects the states on free atoms' orbitals, made orthogonal by Löwdin's method, and our own script averages over energy, so counts and shares are approximate.", "A shell's centre is the mean energy of the middle 80% of its filled states, over all its element's atoms, and its marks are the means around their 10% and 90% points. Its count includes its share of the bonds, so a formally empty shell has one too.", "In our tests against measurement (in arXiv:1505.05245 and arXiv:2007.11150), r²SCAN put the d states of Zn and Cd 1.6 to 3.2 eV too high.", "Energies are from the Fermi level, and states are counted down to −17 eV. A shell may have gaps between its marks, so its centre is a mean and needn't be a level. Weight in a distant band can pull a mark far out, and the centre too.", "Densities of states are of both spins, and are converged to about 5%, except beside narrow peaks and in dips. Those at the Fermi level are averaged over about 0.1 eV, so beside a steep edge they take in its tail.", "The empty d shell of Ba is projected on for the shares, and not for the counts.", "The d shell of Ba is wide enough to take in part of the neighbours' states, so its weight at the Fermi level can be too high.", "These states are calculated without spin–orbit coupling, which would split Ba 5p."], "caution": "Some of these results are doubtful; see the notes after them.", "structure": {"cell": {"a": 4.397, "b": 11.41, "c": 12.592}, "sites": [["Ba", "2a", 0, 0, 0], ["Ba", "4i", 0, 0, 0.2986], ["Zn", "2d", 0.5, 0, 0.5], ["Zn", "4h", 0, 0.2406, 0.5], ["Zn", "8l", 0, 0.2928, 0.1035], ["Zn", "8l", 0, 0.2997, 0.3082]], "relaxed_in": "r²SCAN", "starting_structure": "a calculated one from the Alexandria database"}, "values": {"filled_shells": {"Ba 5p": {"electrons_per_atom": 6.0, "centre_eV": -13.98, "lower_mark_eV": -14.6, "upper_mark_eV": -13.6}, "Zn 3d": {"electrons_per_atom": 10.0, "centre_eV": -7.44, "lower_mark_eV": -8.0, "upper_mark_eV": -7.0}}, "states_at_the_fermi_level_per_eV_per_atom": 0.49, "mean_states_per_eV_per_atom_in_ranges_from_the_fermi_level": {"−1.5 to 0 eV": 0.44, "−0.3 to 0 eV": 0.53, "0 to 0.3 eV": 0.46, "0 to 1.5 eV": 0.43}, "shares_at_the_fermi_level_percent": {"Ba 5d": 49, "Zn 3d": 1, "the rest": 50}, "states_at_the_fermi_level_per_eV_per_atom_of_its_element": {"Ba 5d": 1.11, "Zn 3d": 0.007}}, "ground_state": {"method": "r²SCAN", "program": "our DFT code", "energy_above_hull_meV_per_atom": 62, "magnetic_order": "none"}, "notes_on_the_results": {"notes": ["Within 1.5 eV of the Fermi level the density of states, per eV and atom and averaged over about 0.1 eV, is highest (0.56) at −0.10 eV. Within 1.5 eV of the Fermi level it is lowest (0.29) at the lower end of that range.", "The rest of the states lies in shells that aren't named, such as most elements' outer s, or in no orbital, as between the atoms. At the Fermi level it is so large that the named shells are a poor description. Most metals' empty p shells aren't projected on, so their neighbours' counts and shares take in part of that weight."]}, "run_times": {"this_property": ["Our DFT code, r²SCAN single point with density of states, 2 runs (14 atoms, 9×9×9 k-mesh, 16×16×16 k-mesh for the density of states): 5.2 to 5.4 min each on 16 vCPUs (Intel Xeon).", "Of these, the runs added for the analysis of the shells (methods run: r²SCAN) used 84 vCPU-minutes.", "Of these, the runs added for the analysis of the Fermi level (methods run: r²SCAN) used 87 vCPU-minutes.", "A calculation may also rest on runs that weren't added for it."]}}